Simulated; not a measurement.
{"formula": "In2Sn2S3", "space_group": "C2/c", "property": "optical response and colour of a metal", "method": {"name": "r²SCAN+rVV10", "program": "dft", "known_error": "In our tests on 21 metals, its reflectance near 633 nm missed the measured one by 4 percentage points in the median, but by 19 to 28 in copper, TiN and AuAl₂, and in an earlier test by 38 in VN."}, "notes": ["The spectrum is that of independent particles, without local fields or spin–orbit coupling. The free electrons' damping isn't calculated, but taken as 0.1 eV. The transitions between bands are smeared by 0.1 eV, and their lifetimes, which would smooth peaks and dips, are left out.", "A reflectance is a flat surface's at normal incidence, and the colour is that of its mirror reflection in daylight. They and ε are means over polarisations. The film is free-standing and has that mean ε, and the sunlight is AM1.5G. The sphere is far smaller than the wavelength, and a value for a range is a mean over photon energy."], "caution": "Some of these results are doubtful; see the notes after them.", "values": {"unscreened_plasma_energy_of_free_electrons_eV": null, "polarisation_of_plasmon_and_onset": "none, as they are those of the mean ε", "lowest_plasmon_eV": null, "interband_onset_eV": null, "reflectance_percent": {"450 nm": 50, "550 nm": 48, "633 nm": 47, "650 nm": 47}, "permittivity_at_633_nm": {"ε1": 16, "ε2": 18}, "interband_ε2": {"0.5 eV": 4.1, "0.75 eV": 5.5, "1 eV": 8.7, "1.25 eV": 11, "1.5 eV": 16, "2 eV": 18, "3 eV": 18, "5 eV": 9.0}, "colour_CIELAB": {"L*": 75, "a*": 1, "b*": -1, "C*": 2}, "sunlight_absorbed_by_an_opaque_piece_percent": 53, "daylight_through_a_10_nm_film_percent": 22, "width_of_hyperbolic_range_eV": 0.0, "absorption_of_a_small_sphere_in_water_um2_per_um3": {"400 to 700 nm": 10, "700 to 1350 nm": 2.5}, "mean_interband_ε2_from_800_to_2500_nm": 9.2}, "structure": {"cell": {"a": 12.351, "b": 8.176, "c": 7.119, "beta": 103.54}, "sites": [["In", "8f", 0.1056, 0.1302, 0.0661], ["Sn", "8f", 0.1298, 0.3629, 0.4774], ["S", "4e", 0, 0.5757, 0.25], ["S", "8f", 0.2611, 0.4162, 0.1793]], "relaxed_in": "r²SCAN+rVV10", "starting_structure": "a calculated one from the Open Quantum Materials Database"}, "ground_state": {"method": "r²SCAN+rVV10", "program": "dft", "energy_above_hull_meV_per_atom": 131, "magnetic_order": "none"}, "notes_on_the_results": {"notes": ["In this method it is a semimetal, whose few free carriers depend on how the Fermi level is smeared. Their plasma energy comes out about 0.5 eV (0.7 at 3° from a, 0.4 along b and 0.4 nearly perpendicular to the ab plane), which is too rough to count as a value, and the plasmon gets none either.", "Up to 8 eV, the mean ε₂ of the transitions between bands has a local peak of 20 at 2.7 eV. It is already over 1 at 0.3 eV, the lowest energy that is looked at, so no onset is given.", "At 633 nm, depending on the polarisation, the reflectance runs from 47 to 49%, a contrast of 2 points.", "The absorption of a small sphere of it in water has no strong, clear peak between 0.5 and 5 eV, but rises to 59 μm² per μm³ by 5 eV. The sphere's plasmon needs ε₁ near −3.5 and a small ε₂.", "From 2.88 eV to 4.44 eV, ε₁ is negative for one polarisation and positive for another. But to count as hyperbolic it has to be larger in size than ε₂ in both, and no such range is 0.05 eV wide. Within that stretch it comes nearest at 3.26 eV, where ε is −3.1 + 16i at 6° from a and 3.5 + 18i nearly perpendicular to the ab plane.", "The remaining notes are on the crystal's structure and ground state.", "The crystal's relaxation moved far from the starting structure.", "The ground state's bands, in r²SCAN+rVV10, touch or overlap only slightly, and that functional can close a real gap."]}, "run_times": {"this_property": ["r²SCAN+rVV10 single point with independent-particle optics (14 atoms, 180 k-points, 45-point k-mesh for the optics, 169 bands, k·p interpolation between the k-points): 37 s on 16 vCPUs (AMD EPYC)."]}}